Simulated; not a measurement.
{"formula": "HgCdTe2", "space_group": "Cm", "property": "Bader charges", "method": {"name": "r²SCAN+rVV10, with Bader's analysis of the density", "program": "our DFT code", "known_error": "In our tests on over 100 crystals, our DFT code's and VASP's mean charges of an element differed by 0.01 e in the median, and by about 0.3 e at most, in perchlorates, where our DFT code's match a calculation with all the electrons."}, "notes": ["Sites are numbered by element in the order of the structure's list, and are given only where an element's atoms differ by 0.05 e or more.", "A Bader charge is not an oxidation state: in a salt it's usually smaller, and in an alloy it also counts how the atoms share the space.", "Our own script averages the atoms' charges, and gives any maximum of the density on a bond between two like atoms of a non-metal or metalloid to those atoms.", "The values leave out spin–orbit coupling.", "The remaining notes are on the crystal's structure and ground state.", "The ground state's two gaps alone don't show whether spin–orbit coupling has inverted the bands.", "With spin–orbit coupling a gap in r²SCAN+rVV10 is usually too narrow, unless the bands are inverted, so it needn't be nearer the real one than the gap without."], "caution": "The crystal's structure or ground state is in some doubt; see the notes after the results.", "structure": {"cell": {"a": 17.09, "b": 4.605, "c": 7.965, "beta": 117.7}, "sites": [["Hg", "2a", 0, 0, 0], ["Hg", "2a", 0.25, 0, 0.5845], ["Cd", "2a", 0.4999, 0, 0.4989], ["Cd", "2a", 0.7499, 0, 0.0842], ["Te", "2a", 0.1871, 0, 0.1875], ["Te", "2a", 0.437, 0, 0.77], ["Te", "2a", 0.6866, 0, 0.688], ["Te", "2a", 0.9367, 0, 0.271]], "relaxed_in": "r²SCAN+rVV10", "starting_structure": "a calculated one from the Alexandria database"}, "values": {"mean_charges_e": {"Hg": 0.19, "Cd": 0.6, "Te": -0.39}, "charges_of_unlike_sites_e": {"Te1": -0.4, "Te2": -0.29, "Te3": -0.39, "Te4": -0.5}, "mean_basin_volumes_Å3": {"Hg": 29.7, "Cd": 24.6, "Te": 42.1}}, "ground_state": {"method": "r²SCAN+rVV10", "program": "our DFT code", "energy_above_hull_meV_per_atom": 9, "magnetic_order": "none"}, "notes_on_the_results": {"notes": ["The remaining notes are on the crystal's structure and ground state.", "Another structure of this formula, one from the Materials Project in space group R3m, lies 5 meV per atom below the crystal.", "In r²SCAN+rVV10, a gap as narrow as this crystal's is often half the real one, or less."]}, "run_times": {"this_property": ["Our DFT code, r²SCAN+rVV10 single point with Bader charges (8 atoms, 135 k-points): 38 s on 4 vCPUs (AMD EPYC)."]}}